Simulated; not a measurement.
{"formula": "EuAg2Si2", "space_group": "I4/mmm", "property": "optical response and colour of a metal", "method": {"name": "r²SCAN", "program": "dft", "known_error": "In our tests on 21 metals, its reflectance near 633 nm missed the measured one by 4 percentage points in the median, but by 19 to 28 in copper, TiN and AuAl₂, and in an earlier test by 38 in VN."}, "notes": ["The spectrum is that of independent particles, without local fields or spin–orbit coupling. The free electrons' damping isn't calculated, but taken as 0.1 eV. The transitions between bands are smeared by 0.1 eV, and their lifetimes, which would smooth peaks and dips, are left out.", "A reflectance is a flat surface's at normal incidence, and the colour is that of its mirror reflection in daylight. They and ε are means over polarisations. The film is free-standing and has that mean ε, and the sunlight is AM1.5G. The sphere is far smaller than the wavelength, and a value for a range is a mean over photon energy.", "r²SCAN puts the filled d bands of Ag too high, so any transitions from them begin too low, in a true metal by some tenths of an eV. These are the figures of the magnetic order that is given, and can change much with that order. The plasma energy and colour can be far off if the moments are false. r²SCAN misplaces the f levels of Eu, so the transitions from or to them are unreliable.", "The lowest plasmon is taken as the first energy at which ε₁ rises through zero with an ε₂ under 2, or under 5 if that zero is sharp. The strongest peak of energy loss can lie far higher. Over 8 eV ε₁ often grazes zero, so the plasmon can be many eV wide, and another zero could have counted. Its energy hasn't been tested against measurement.", "The remaining notes are on the crystal's structure and ground state.", "r²SCAN puts Eu's filled 4f levels too high, which narrows the gap of a compound of divalent Eu or closes it, and its volume can be 5% too small.", "r²SCAN can choose the wrong magnetic order in a metal."], "values": {"unscreened_plasma_energy_of_free_electrons_eV": 3.8, "least_unscreened_plasma_energy_over_polarisations_eV": 3.07, "polarisation_of_plasmon_and_onset": "along c", "lowest_plasmon_eV": 13.53, "interband_onset_eV": null, "reflectance_percent": {"450 nm": 40, "550 nm": 44, "633 nm": 44, "650 nm": 43}, "permittivity_at_633_nm": {"ε1": 1.6, "ε2": 13}, "interband_ε2": {"0.5 eV": 103, "0.75 eV": 38, "1 eV": 17, "1.25 eV": 14, "1.5 eV": 11, "2 eV": 13, "3 eV": 9.8, "5 eV": 8.6}, "colour_CIELAB": {"L*": 72, "a*": -1, "b*": 4, "C*": 4}, "sunlight_absorbed_by_an_opaque_piece_percent": 47, "daylight_through_a_10_nm_film_percent": 35, "width_of_hyperbolic_range_eV": 0.0, "absorption_of_a_small_sphere_in_water_um2_per_um3": {"400 to 700 nm": 19, "700 to 1350 nm": 9.7}, "mean_interband_ε2_from_800_to_2500_nm": 31}, "structure": {"cell": {"a": 4.279, "c": 10.599}, "sites": [["Eu", "2a", 0, 0, 0], ["Ag", "4d", 0, 0.5, 0.25], ["Si", "4e", 0, 0, 0.3913]], "relaxed_in": "r²SCAN", "starting_structure": "a measured one from the Crystallography Open Database"}, "ground_state": {"method": "r²SCAN", "program": "dft", "energy_above_hull_meV_per_atom": 0, "magnetic_order": "antiferromagnetic"}, "notes_on_the_results": {"notes": ["The DFT code found the electrons' ground state again for the spectrum, with its own PAW datasets, at the structure that an earlier build had relaxed. The spectrum's ε₁ includes, at each photon energy, the part from the empty bands above those that are summed, and from the atoms' cores where their datasets allow that.", "The free electrons' plasma energy is 3.80 eV (3.5 across c and 4.3 along c). The plasmon is given for light polarised along c, where the crystal conducts best. That polarisation's ε₁ first rises through zero at 3.35 eV, but with an ε₂ of 8.7 that is too damped to count as a plasmon. The lowest zero that is sharp, or has little loss, is the plasmon at 13.53 eV.", "For light polarised along c, the ε₂ of the transitions between bands is already over 1 at 0.3 eV, the lowest energy that is looked at, so no onset is given. A clear window, in which it stays under 1 just above the plasmon, is looked for only where the plasmon lies under 5 eV.", "At 633 nm, by axis, ε is 3.0 + 11i across c and −1.0 + 17i along c. Depending on the polarisation, the reflectance runs from 38 to 52%, a contrast of 13 points by the unrounded values.", "The absorption of a small sphere of it in water has no strong, clear peak between 0.5 and 5 eV, but rises to 62 μm² per μm³ by 5 eV. The sphere's plasmon needs ε₁ near −3.5 and a small ε₂.", "From 1.58 eV to 3.35 eV, ε₁ is negative for one polarisation and positive for another, and that is the widest of several such stretches. But to count as hyperbolic it has to be larger in size than ε₂ in both, and no such range is 0.05 eV wide. Within that stretch it comes nearest at 2.40 eV, where ε is 2.8 + 10i across c and −3.3 + 13i along c.", "ε₁ only grazes zero at the plasmon of 13.53 eV, so a small change in ε₁ would remove that crossing. At energies just above the plasmon it stays under 0.01, and it turns negative again at 13.74 eV. Its widest positive stretch after that is from 14.39 eV to the spectrum's end, at 23.97 eV."]}, "run_times": {"this_property": ["r²SCAN single point with independent-particle optics (10 atoms, 512 k-points, 83 empty bands, k·p interpolation between 128 of the k-points, spin-polarised): 2.7 min on 16 vCPUs (Intel Xeon)."]}}